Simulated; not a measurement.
{"formula": "C8H12N2O3", "space_group": "P2_1", "property": "spin–orbit splittings at the band edges", "method": {"name": "r²SCAN with spin–orbit coupling", "program": "dft", "known_error": "In our tests on 11 semiconductors with no atom heavier than tellurium, r²SCAN's split-off energies were typically 5% under the measured ones (in Carrier and Wei, arXiv:cond-mat/0403409), while its gaps are usually too narrow, and its spin splittings have had only one test against measurement (Sakano et al., arXiv:1205.3005)."}, "notes": ["The bands, and so the gap, were made self-consistent with spin–orbit coupling, with no atom moved.", "The remaining notes are on the crystal's structure and ground state.", "In a crystal of molecules, the gap in r²SCAN+rVV10 was typically 35 to 45% narrower than by G₀W₀ in our tests."], "values": {"r²SCAN_gap_without_the_coupling_eV": 5.75, "r²SCAN_gap_with_the_coupling_eV": 5.75, "valence_top_at": "Γ", "conduction_bottom_at": "Γ", "valence_spin_splitting_meV": 0, "valence_spin_splitting_coefficient_α_eV_Å": "under 0.05", "conduction_spin_splitting_meV": 0, "conduction_spin_splitting_coefficient_α_eV_Å": "under 0.05"}, "structure": {"cell": {"a": 6.326, "b": 8.57, "c": 7.054, "beta": 99.99}, "sites": [["C", "2a", 0.0015, 0, 0.3456], ["C", "2a", 0.1176, 0.518, 0.1591], ["C", "2a", 0.2762, 0.4374, 0.3159], ["C", "2a", 0.2974, 0.5583, 0.4806], ["C", "2a", 0.2953, 0.746, 0.0212], ["C", "2a", 0.3687, 0.6845, 0.355], ["C", "2a", 0.4556, 0.1073, 0.7354], ["C", "2a", 0.4798, 0.1732, 0.9399], ["H", "2a", 0.0474, 0.0111, 0.8161], ["H", "2a", 0.0287, 0.7014, 0.5035], ["H", "2a", 0.0651, 0.7636, 0.2115], ["H", "2a", 0.1265, 0.4764, 0.015], ["H", "2a", 0.2379, 0.3168, 0.3447], ["H", "2a", 0.1984, 0.7161, 0.883], ["H", "2a", 0.3016, 0.8722, 0.038], ["H", "2a", 0.2959, 0.1205, 0.6507], ["H", "2a", 0.3584, 0.2618, 0.9477], ["H", "2a", 0.3974, 0.8017, 0.4128], ["H", "2a", 0.4278, 0.5271, 0.5973], ["H", "2a", 0.4604, 0.0817, 0.0427], ["O", "2a", 0.0892, 0.3667, 0.6939], ["O", "2a", 0.1708, 0.045, 0.2941], ["O", "2a", 0.4852, 0.4425, 0.2636], ["N", "2a", 0.1038, 0.6001, 0.5492], ["N", "2a", 0.1902, 0.6868, 0.1804]], "relaxed_in": "r²SCAN+rVV10", "starting_structure": "a measured one from the Crystallography Open Database"}, "ground_state": {"method": "r²SCAN+rVV10", "program": "dft", "energy_above_hull_meV_per_atom": 180, "magnetic_order": "none"}, "notes_on_the_results": {"notes": ["Without the coupling, neither edge is a threefold level that lies clear of the other bands, so no split-off energy is given.", "Spins at the valence edge: the band's two branches lie within 1 meV of each other. Near Γ they have no splitting that is linear in k, or one with a coefficient under 0.05 eV Å. The fit gives about 0.012, which is too small to be resolved here.", "Spins at the conduction edge: the band's two branches lie within 1 meV of each other. Near Γ they have no splitting that is linear in k, or one with a coefficient under 0.05 eV Å.", "The remaining notes are on the crystal's structure and ground state.", "Its volume ends 5% smaller than in the measured structure from which it began. The calculation leaves out thermal and zero-point expansion."]}, "run_times": {"this_property": ["r²SCAN single point, 2 runs (50 atoms): 9 s (36 k-points) and 21 s (108 k-points) on 16 vCPUs (Intel Xeon).", "r²SCAN single point with band energies, 2 runs (50 atoms, 36 k-points): 14 s (bands at 5 k-points) and 29 s (bands at 68 k-points) on 16 vCPUs (Intel Xeon).", "r²SCAN+SOC single point with band energies (50 atoms, 36 k-points, with a search for the band edges over many further k-points): 2.4 min on 16 vCPUs (Intel Xeon).", "Together these used 58 vCPU-minutes."]}}